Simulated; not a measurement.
{"formula": "BaAuAs", "space_group": "P6_3/mmc", "property": "surface energy and work function", "of": {"face": "(1 0 -1 0)", "termination": "half a plane of Ba, with AuAs at 1.31 Å beneath it as cut"}, "method": {"name": "r²SCAN+rVV10 on a slab", "program": "dft", "known_error": "In our r²SCAN tests, work functions were 0.2 eV too low on average and up to 0.7 (37 faces of 16 crystals), and five elements' mean surface energies within 21% of measurement; compounds' are untested."}, "notes": ["The surface stress is rough: in our test on one face of a metal, it went from 0.8 to 1.9 N/m with the mesh and the thickness.", "The cut leaves half of one plane on each side, and a face that ends in a whole plane can have very different values.", "The cut breaks 14.6 Ba–As (3.47 Å), 14.6 Ba–Au (3.47 Å) and 4.9 Au–As (2.63 Å) bonds per nm², for the two new faces together.", "The slab is bare and stoichiometric. A learned potential (PET-OMat) chose its cut and starting positions, from which r²SCAN+rVV10 relaxed it. A reconstruction may have been missed, and no other thickness was tried.", "The values leave out spin–orbit coupling."], "caution": "Some of these results are doubtful; see the notes after them.", "values": {"surface_energy_J_per_m2": 1.08, "work_function_eV": 1.9, "tensile_surface_stress_averaged_over_directions_N_per_m": -0.8, "outer_atoms_move_out_from_slab_middle_A": {"Ba": -0.27}}, "structure": {"cell": {"a": 4.553, "c": 9.032}, "sites": [["Ba", "2a", 0, 0, 0], ["Au", "2c", "1/3", "2/3", 0.25], ["As", "2d", "1/3", "2/3", 0.75]], "relaxed_in": "r²SCAN+rVV10", "starting_structure": "a calculated one from the Materials Project", "slab": {"atoms": 24, "thickness_A": 15.8, "surface_cell": {"a": 4.55, "b": 9.03, "gamma": 90.0}}}, "ground_state": {"method": "r²SCAN+rVV10", "program": "dft", "energy_above_hull_meV_per_atom": 0, "magnetic_order": "none"}, "notes_on_the_results": {"notes": ["Those differ slightly, which adds to the error of any difference between the runs, and can by itself fail a check.", "Another cut of this face gives 1.24 J/m²."]}, "run_times": {"this_property": ["The learned potential PET-OMat, first guess at the structure, which DFT may not use (6 atoms): 9 s on 4 vCPUs (AMD EPYC).", "The learned potential PET-OMat, screening and relaxations of candidate slabs, 3 runs (at most 112 atoms): from 23 s (1 face) to 3.0 min (13 faces) on 16 vCPUs (AMD EPYC), summing to 4.0 min.", "r²SCAN+rVV10 relaxation in a fixed cell, 4 runs (cell with vacuum): from 79 s (24 atoms, 40 k-points, 5 steps) to 2.8 min (30 atoms, 32 k-points, 6 steps) on 16 vCPUs (Intel Xeon), summing to 6.9 min.", "r²SCAN+rVV10 single point, 4 runs: from 38 s (12 atoms, 672 k-points) to 77 s (30 atoms, 60 k-points, cell with vacuum) on 16 vCPUs (Intel Xeon), summing to 4.0 min.", "r²SCAN+rVV10 single point, 2 runs (6 atoms): 41 s (1,224 k-points) and 67 s (1,320 k-points) on 4 vCPUs (AMD EPYC).", "r²SCAN+rVV10 single point (24 atoms, 84 k-points, cell with vacuum): 1.9 min on 16 vCPUs (Intel Xeon).", "Together these used 4.6 vCPU-hours.", "These runs were for 4 cuts of its faces together."]}}